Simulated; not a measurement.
{"formula": "C14H16N2O2", "space_group": "P2_1", "property": "band gap", "method": {"name": "HSE06, without phonons or spin–orbit coupling, but for the values that name the coupling", "program": "dft", "known_error": "In our tests on crystals of molecules or rare-gas atoms, HSE06's gap was 2 to 4.6 eV narrower than our G₀W₀'s and 3.8 narrower than one measured band gap, though 0.3 above one edge of absorption."}, "notes": ["HSE06's band edges were sought on its k-mesh, at points where the ground state's bands lie at or near their edges, and where its own levels pointed to a narrower gap. So a place that symmetry doesn't fix is usually taken from those bands, and is only rough.", "Coordinates of k are in the reciprocal axes of the conventional cell."], "values": {"band_gap_eV": 4.22, "gap_type": "indirect", "valence_top_at": "zone-boundary point k = (0, 0, 0.5)", "conduction_bottom_at": "zone-boundary point k = (0.5, 0.5, 0)", "least_direct_gap_eV": 4.26, "least_direct_gap_at": "near k = (0.5, 0.33, −0.5)", "band_gap_with_spin_orbit_eV": 4.22}, "structure": {"cell": {"a": 5.934, "b": 8.93, "c": 11.38, "beta": 93.35}, "sites": [["C", "2a", 0.0226, 0, 0.3778], ["C", "2a", 0.0355, 0.3588, 0.6654], ["C", "2a", 0.0705, 0.3589, 0.2338], ["C", "2a", 0.1148, 0.7762, 0.2544], ["C", "2a", 0.1209, 0.5786, 0.5519], ["C", "2a", 0.1519, 0.0707, 0.7214], ["C", "2a", 0.1747, 0.9095, 0.7571], ["C", "2a", 0.1938, 0.5053, 0.204], ["C", "2a", 0.1988, 0.5263, 0.0716], ["C", "2a", 0.2406, 0.2928, 0.6366], ["C", "2a", 0.3226, 0.5134, 0.5219], ["C", "2a", 0.3807, 0.3717, 0.5635], ["C", "2a", 0.3793, 0.4452, 0.9026], ["C", "2a", 0.4683, 0.0697, 0.1342], ["H", "2a", 0.0898, 0.2715, 0.1685], ["H", "2a", 0.0728, 0.6887, 0.5191], ["H", "2a", 0.0942, 0.8189, 0.1635], ["H", "2a", 0.14, 0.3194, 0.3192], ["H", "2a", 0.1826, 0.0489, 0.3564], ["H", "2a", 0.2098, 0.4579, 0.8623], ["H", "2a", 0.2671, 0.8445, 0.6946], ["H", "2a", 0.2928, 0.7893, 0.2831], ["H", "2a", 0.2689, 0.9042, 0.8427], ["H", "2a", 0.2966, 0.0562, 0.0959], ["H", "2a", 0.3668, 0.5097, 0.2426], ["H", "2a", 0.4344, 0.5702, 0.4641], ["H", "2a", 0.4439, 0.3344, 0.8821], ["H", "2a", 0.4678, 0.6781, 0.8929], ["H", "2a", 0.4654, 0.0698, 0.2302], ["H", "2a", 0.4642, 0.8194, 0.4615], ["O", "2a", 0.0679, 0.6034, 0.0125], ["O", "2a", 0.3644, 0.4444, 0.0296], ["N", "2a", 0.0573, 0.6185, 0.2561], ["N", "2a", 0.3064, 0.1493, 0.6739]], "relaxed_in": "r²SCAN+rVV10", "starting_structure": "a measured one from the Crystallography Open Database"}, "ground_state": {"method": "r²SCAN+rVV10", "program": "dft", "energy_above_hull_meV_per_atom": 166, "band_gap_eV": 3.42, "magnetic_order": "none"}, "notes_on_the_results": {"notes": ["Spin–orbit coupling doesn't change the gap in r²SCAN on this structure, and so is taken not to change HSE06's.", "The remaining notes are on the crystal's structure and ground state.", "Its volume ends 6% smaller than in the measured structure from which it began. The calculation leaves out thermal and zero-point expansion."]}, "run_times": {"this_property": ["HSE06 single point with band energies (68 atoms, 18 k-points, bands at 7 k-points): 37 s on 32 vCPUs (AMD EPYC).", "r²SCAN single point, 2 runs (68 atoms): 11 s (16 k-points) and 24 s (72 k-points) on 16 vCPUs (AMD EPYC).", "r²SCAN single point with band energies, 3 runs (68 atoms, 16 k-points): from 19 s (bands at 44 k-points) to 32 s (bands at 55 k-points) on 16 vCPUs (AMD EPYC), summing to 74 s.", "r²SCAN+SOC single point with band energies (68 atoms, 16 k-points, with a search for the band edges over many further k-points): 2.0 min on 16 vCPUs (AMD EPYC).", "Together these used 81 vCPU-minutes.", "Of these, the runs added for a study of the band edges with spin–orbit coupling (methods run: r²SCAN, r²SCAN+SOC) used 61 vCPU-minutes.", "A calculation may also rest on runs that weren't added for it."]}}